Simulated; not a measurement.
{"formula": "RbPbFeBr5", "space_group": "C2/c", "property": "refractive index and optical absorption", "method": {"name": "r²SCAN+U+rVV10 by independent particles, moved to HSE06's gap, without excitons, local fields, phonons or spin–orbit coupling", "program": "dft", "known_error": "We have no test on magnets, and in our tests on 54 other crystals with direct gaps over 1.2 eV, it missed the refractive index measured below the gap by 3% on average."}, "notes": ["In a magnet one shift for all transitions is crude, and those within an ion's own shell, which colour many such crystals, are missing. If p, d or f levels of Pb form a band edge, spin–orbit coupling mixes them, which can brighten a weak or forbidden transition, though not one that parity forbids, and can shrink the spread between polarisations.", "Spin–orbit coupling, which is left out, narrows the band gap by an estimated 0.13 eV, and may move the onsets by as much.", "The onsets share the error of HSE06's gap. In our tests on 44 magnetic insulators of 3d metals, HSE06 missed the measured gap, mostly an edge of absorption, by 0.7 eV on average, and was usually too wide.", "Coordinates of k are in the reciprocal axes of the conventional cell.", "The remaining notes are on the crystal's structure and ground state.", "In our tests on five chlorides and bromides, the gap in r²SCAN with a U was up to 1.5 eV too narrow.", "With spin–orbit coupling a gap in r²SCAN+U+rVV10 is usually too narrow, so it needn't be nearer the real one than the gap without.", "r²SCAN+U+rVV10 can choose the wrong magnetic order, or give one to a crystal that really has none."], "structure": {"cell": {"a": 9.449, "b": 12.89, "c": 10.316, "beta": 113.09}, "sites": [["Rb", "4e", 0, 0.3598, 0.25], ["Pb", "4a", 0, 0, 0], ["Fe", "4e", 0, 0.6842, 0.25], ["Br", "4e", 0, 0.1033, 0.25], ["Br", "8f", 0.1265, 0.2118, 0.6264], ["Br", "8f", 0.1719, 0.4252, 0.948]], "relaxed_in": "r²SCAN+U+rVV10 (U = 2.5 eV on Fe)", "starting_structure": "a calculated one from the Alexandria database"}, "values": {"refractive_index_at_long_wavelengths": 1.89, "electronic_permittivity": 3.56, "refractive_index_at_589_nm": 1.95, "refractive_index_at_589_nm_by_polarisation": {"at 34° from a": 1.92, "along b": 1.96, "at 11° from c": 1.96}, "birefringence_at_long_wavelengths": 0.038, "birefringence_at_589_nm": 0.042, "abbe_number": 18, "onset_of_direct_absorption_at_1_per_μm_eV": 3.62, "onset_above_band_gap_eV": 0.28, "onset_of_direct_absorption_at_10_per_μm_eV": 4.62, "direct_absorption_at_589_nm_per_μm": 0, "efficiency_of_an_ideal_solar_cell_0.5_μm_thick_by_direct_absorption_percent": 0.9}, "ground_state": {"method": "r²SCAN+U+rVV10", "program": "dft", "energy_above_hull_meV_per_atom": 74, "magnetic_order": "antiferromagnetic"}, "notes_on_the_results": {"notes": ["Every transition is moved up by 0.68 eV, which makes the least direct gap 3.50 eV, as in HSE06. The band gap in HSE06 is 3.34 eV, and without phonons nothing is absorbed between the two.", "The transition across r²SCAN+U+rVV10's least direct gap, at a point near k = (0.16, 1, 0.06), is weak: its Kane energy 2|p|²/m is 0.02 eV, as a mean over polarisations. The first transition at that point whose mean Kane energy is 1 eV or more lies 1.21 eV higher.", "Some polarisation reaches 1 per μm at 3.56 eV, and at 3.69 eV all of them do, a spread of 0.13 eV. The first polarisation lies at 36° from a and the last along b, 90° apart.", "Up to 11 eV, the mean ε₂, smoothed by 0.1 eV, has peaks of 0.73 at 3.9 eV, 4.9 at 6.1 eV, 2.7 at 7.4 eV and 3.6 at 9.7 eV."]}, "run_times": {"this_property": ["HSE06 single point with band energies (16 atoms, 18 k-points, bands at 6 k-points, spin-polarised): 2.3 min on 32 vCPUs (Intel Xeon).", "r²SCAN+U+rVV10 single point with independent-particle optics (16 atoms, 84 k-points, 182 bands, k·p interpolation between the k-points, spin-polarised): 3.2 min on 16 vCPUs (Intel Xeon).", "r²SCAN+U+rVV10 single point with independent-particle optics (16 atoms, 84 k-points, 1 k-point for the optics, 49 empty bands, spin-polarised): 6.9 min on 16 vCPUs (Intel Xeon).", "Together these used 3.9 vCPU-hours."]}}